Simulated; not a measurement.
{"material": "CuAu(101) on YF₃(010) (β-YF₃ structure)", "family": "metal films on oxides and halides", "design": {"metal": "CuAu(101)", "substrate": "YF3(010)"}, "interface": "CuAu(101) on YF₃(010) (β-YF₃ structure)", "metal_structure": "L1₀", "model": "A clean film on a clean face, at 0 K. It is strained to a common cell with at least six of its atoms to a layer, and never to a smaller one or a multiple of that, even where the two lattices match, so it usually meets the face at many different sites. The work of adhesion is the work to part them, or twice the metal's surface energy if that is less. The contact angle follows from it by the Young–Dupré equation.", "method": "r²SCAN+rVV10 with PAW at 450 eV, in the DFT code. The learned potential PET-MAD searched for the face's reconstruction and the film's placing, and DFT relaxed the lowest that it found, with the ceramic's lower half held and the film's outer layers rigid. There is no dipole correction. Each material's crystal and surface energy, and an insulator's band edges, were calculated once beforehand, and aren't among this design's timed runs.", "check_against_measurements": {"summary": "The work of adhesion was compared with published wetting, mostly read at second hand (Harding 1970, Ogino 1973, Li 1992, Gladkikh 2015, and others). Nearly all is of liquid drops, whose works were divided by 0.78, the median ratio of the liquids' measured tensions to the calculated surface energies. On 46 pairs, changes were 0.73 J/m² off, against 0.84 for predicting none, but changes of substrate alone were no better than predicting none, and Fe, Co and Ni on silica came out about 1 J/m² too low. So the least change is supported only for a change of metal. A single contact angle, fitted to all pairs, does better, at 0.60. Pairs that reacted in the laboratory were left out, though some are allowed here, such as Ti on MgO. The angle was not scored, and the height and the barrier are unchecked. Three pairs that were found later, on Y₂O₃ and BaTiO₃, were missed by 0.4 to 0.6 J/m², and leave those figures nearly as they are. Only 16 of the listed crystals were compared, so the rest are unchecked, as are films of Sb, Bi and compounds.", "properties": {"work of adhesion": {"bar": "missed, with an error in a change of 0.73 J/m² where at most 0.45 was allowed, and 73% of signs right where 80% were needed", "least_change_taken_as_resolved": "0.8 J/m²"}}, "failed": {"a work of adhesion's change between two substrates": "an error in a change of 0.68 J/m², against a bar of 0.45 and 0.60 for predicting no change"}}, "known_limit": "The work to part is the strained film's, while the metal's surface energy is the unstrained one. The contact angle, the cap on the work of adhesion and any interface energy therefore mix the two, and may be biased where the strain changes the film's area by over 5%, as it does in this cell. The size of that bias wasn't calculated.", "warnings": ["The film is perfectly ordered, and none of its elements is let gather at a face. Its contact angle is only formal."], "work_of_adhesion_J_per_m2": 0.42, "work_to_part_J_per_m2": 0.42, "work_to_part_before_sides_relax_J_per_m2": 0.43, "work_to_part_by_PET_MAD_J_per_m2": 0.14, "given_back_as_sides_relax_J_per_m2": {"film": 0.0, "ceramic": 0.01}, "contact_angle_degrees": 134, "metal_surface_energy_J_per_m2": 1.41, "ceramic_surface_energy_mean_of_both_faces_J_per_m2": 0.81, "first_layer_above_highest_ceramic_atom_angstrom": 2.61, "first_layer_to_nearest_ceramic_atom": {"Au–F": {"least_angstrom": 3.06, "mean_angstrom": 3.25, "film_atoms": 7, "film_atoms_near_the_least": 6, "near_means_within_angstrom": 0.35}, "Au–Y": {"least_angstrom": 4.1, "mean_angstrom": 4.21, "film_atoms": 7, "film_atoms_near_the_least": 7, "near_means_within_angstrom": 0.35}, "Cu–F": {"least_angstrom": 2.6, "mean_angstrom": 2.86, "film_atoms": 7, "film_atoms_near_the_least": 4, "near_means_within_angstrom": 0.35}, "Cu–Y": {"least_angstrom": 4.03, "mean_angstrom": 4.1, "film_atoms": 7, "film_atoms_near_the_least": 7, "near_means_within_angstrom": 0.35}}, "in_the_top_angstrom_of_a_cell_of_the_bare_face": "2 F", "area_angstrom2": 83.0, "film_principal_strains": [-0.0414, -0.0417], "angle_as_laid_between_film_shortest_in_plane_bond_and_face_shortest_repeat_degrees": 32.1, "k_mesh": [6, 2, 1], "electron_barrier_with_HSE06_edges_eV": 4.41, "ceramic_HSE06_gap_on_its_mesh_eV": 10.32, "barrier_range_over_the_middle_atoms_eV": 0.07, "barrier_definition": "The bulk's HSE06 conduction edge, lined up on the electrostatic potential at the slab's middle atoms, less the slab's r²SCAN+rVV10 Fermi level. The range is the span of those atoms' line-ups. That span is between single sites of a thin, relaxed slab, and isn't the mean's error. In 173 test designs the innermost atoms alone moved the mean by at most about 0.25 eV.", "bulk_HSE06_and_r2SCAN_edges_seconds_on_16_CPUs": 31, "crystals": ["YF₃ is indexed in Pnma, with a = 6.364 Å, b = 6.838 Å, c = 4.347 Å, as DFT relaxed it. It started from the Crystallography Open Database's entry 4124705, which PET-MAD relaxed first.", "CuAu is indexed in P4/mmm, with a = 2.845 Å, c = 3.533 Å, as DFT relaxed it. It started from the Crystallography Open Database's entry 9004223, which PET-MAD relaxed first."], "structure_relaxed_by_PET_MAD": {"cell_angstrom": [[4.347, 0.0, 0.0], [0.0, 19.093, 0.0], [0.0, 0.0, 33.408]], "elements": ["F", "F", "F", "F", "F", "F", "Y", "Y", "Y", "Y", "Y", "Y", "F", "F", "F", "F", "F", "F", "F", "F", "F", "F", "F", "F", "F", "F", "F", "F", "F", "F", "Y", "Y", "Y", "Y", "Y", "Y", "F", "F", "F", "F", "F", "F", "F", "F", "F", "F", "F", "F", "F", "F", "F", "F", "F", "F", "Y", "Y", "Y", "Y", "Y", "Y", "F", "F", "F", "F", "F", "F", "F", "F", "F", "F", "F", "F", "F", "F", "F", "F", "F", "F", "Y", "Y", "Y", "Y", "Y", "Y", "F", "F", "F", "F", "F", "F", "F", "F", "F", "F", "F", "F", "Cu", "Cu", "Cu", "Cu", "Cu", "Cu", "Cu", "Au", "Au", "Au", "Au", "Au", "Au", "Au", "Cu", "Cu", "Cu", "Cu", "Cu", "Cu", "Cu", "Au", "Au", "Au", "Au", "Au", "Au", "Au", "Cu", "Cu", "Cu", "Cu", "Cu", "Cu", "Cu", "Au", "Au", "Au", "Au", "Au", "Au", "Au", "Cu", "Cu", "Cu", "Cu", "Cu", "Cu", "Cu", "Au", "Au", "Au", "Au", "Au", "Au", "Au"], "positions_angstrom": [[3.74, 1.011, 5.5], [3.74, 7.376, 5.5], [3.74, 13.74, 5.5], [2.777, 4.194, 5.5], [2.777, 10.558, 5.5], [2.777, 16.922, 5.5], [3.997, 5.563, 6.757], [3.997, 11.927, 6.757], [3.997, 18.291, 6.757], [2.52, 2.38, 6.757], [2.52, 8.745, 6.757], [2.52, 15.109, 6.757], [0.452, 3.318, 6.714], [0.452, 9.683, 6.714], [0.452, 16.047, 6.714], [1.718, 0.136, 6.714], [1.718, 6.5, 6.714], [1.718, 12.865, 6.714], [2.73, 4.236, 8.074], [2.73, 10.6, 8.074], [2.73, 16.964, 8.074], [3.788, 1.054, 8.074], [3.788, 7.418, 8.074], [3.788, 13.782, 8.074], [1.644, 2.139, 8.891], [1.644, 8.503, 8.891], [1.644, 14.868, 8.891], [0.527, 5.321, 8.892], [0.527, 11.685, 8.892], [0.527, 18.05, 8.892], [0.281, 0.831, 10.19], [0.281, 7.196, 10.19], [0.281, 13.56, 10.19], [1.89, 4.013, 10.19], [1.89, 10.378, 10.19], [1.89, 16.742, 10.19], [3.969, 3.042, 10.198], [3.969, 9.407, 10.198], [3.969, 15.771, 10.198], [2.55, 6.225, 10.198], [2.55, 12.589, 10.198], [2.55, 18.953, 10.198], [0.514, 5.308, 11.468], [0.514, 11.672, 11.468], [0.514, 18.037, 11.468], [1.66, 2.126, 11.468], [1.66, 8.49, 11.468], [1.66, 14.855, 11.468], [3.842, 1.048, 12.375], [3.842, 7.409, 12.374], [3.842, 13.776, 12.371], [2.68, 4.226, 12.375], [2.679, 10.59, 12.372], [2.679, 16.959, 12.372], [4.08, 5.51, 13.628], [4.078, 11.875, 13.623], [4.079, 18.241, 13.626], [2.438, 2.328, 13.629], [2.439, 8.692, 13.626], [2.44, 15.058, 13.624], [0.374, 3.302, 13.654], [0.373, 9.664, 13.646], [0.372, 16.034, 13.647], [1.801, 0.122, 13.649], [1.801, 6.48, 13.649], [1.802, 12.848, 13.644], [2.701, 4.206, 14.957], [2.701, 10.568, 14.952], [2.699, 16.942, 14.952], [3.818, 1.031, 14.957], [3.818, 7.387, 14.956], [3.819, 13.756, 14.949], [1.624, 2.116, 15.809], [1.623, 8.473, 15.795], [1.623, 14.847, 15.785], [0.547, 5.296, 15.803], [0.548, 11.66, 15.785], [0.546, 18.032, 15.796], [0.318, 0.802, 17.09], [0.321, 7.164, 17.088], [0.322, 13.53, 17.074], [1.848, 3.984, 17.089], [1.845, 10.346, 17.076], [1.847, 16.712, 17.08], [3.897, 3.038, 17.165], [3.901, 9.396, 17.156], [3.904, 15.772, 17.154], [2.62, 6.213, 17.159], [2.616, 12.58, 17.148], [2.613, 18.958, 17.163], [0.62, 5.337, 18.398], [0.604, 11.697, 18.365], [0.609, 18.075, 18.384], [1.542, 2.173, 18.418], [1.562, 8.515, 18.386], [1.568, 14.887, 18.365], [5.558, 18.716, 21.062], [5.556, 21.457, 20.97], [5.551, 24.203, 21.008], [5.556, 26.941, 21.06], [5.559, 29.664, 21.117], [5.562, 32.377, 21.132], [5.562, 35.089, 21.117], [7.728, 20.091, 20.96], [7.719, 22.831, 20.976], [7.717, 25.57, 20.971], [7.73, 28.297, 20.95], [7.721, 31.016, 20.927], [7.737, 33.734, 20.906], [7.72, 36.453, 20.948], [7.537, 18.742, 23.326], [7.543, 21.468, 23.342], [7.543, 24.194, 23.342], [7.539, 26.924, 23.328], [7.533, 29.654, 23.3], [7.531, 32.381, 23.28], [7.532, 35.105, 23.296], [5.37, 20.111, 23.361], [5.371, 22.829, 23.345], [5.369, 25.554, 23.373], [5.363, 28.282, 23.403], [5.356, 31.015, 23.426], [5.358, 33.745, 23.423], [5.36, 36.476, 23.405], [5.202, 18.742, 25.692], [5.202, 21.47, 25.692], [5.202, 24.197, 25.692], [5.202, 26.925, 25.692], [5.202, 29.653, 25.692], [5.202, 32.38, 25.692], [5.202, 35.108, 25.692], [7.375, 20.106, 25.692], [7.375, 22.834, 25.692], [7.375, 25.561, 25.692], [7.375, 28.289, 25.692], [7.375, 31.016, 25.692], [7.375, 33.744, 25.692], [7.375, 36.472, 25.692], [6.912, 18.742, 27.908], [6.912, 21.47, 27.908], [6.912, 24.197, 27.908], [6.912, 26.925, 27.908], [6.912, 29.653, 27.908], [6.912, 32.38, 27.908], [6.912, 35.108, 27.908], [4.738, 20.106, 27.908], [4.738, 22.834, 27.908], [4.738, 25.561, 27.908], [4.738, 28.289, 27.908], [4.738, 31.016, 27.908], [4.738, 33.744, 27.908], [4.738, 36.472, 27.908]]}, "structure_relaxed_by_DFT": {"cell_angstrom": [[4.347, 0.0, 0.0], [0.0, 19.093, 0.0], [0.0, 0.0, 33.408]], "elements": ["F", "F", "F", "F", "F", "F", "Y", "Y", "Y", "Y", "Y", "Y", "F", "F", "F", "F", "F", "F", "F", "F", "F", "F", "F", "F", "F", "F", "F", "F", "F", "F", "Y", "Y", "Y", "Y", "Y", "Y", "F", "F", "F", "F", "F", "F", "F", "F", "F", "F", "F", "F", "F", "F", "F", "F", "F", "F", "Y", "Y", "Y", "Y", "Y", "Y", "F", "F", "F", "F", "F", "F", "F", "F", "F", "F", "F", "F", "F", "F", "F", "F", "F", "F", "Y", "Y", "Y", "Y", "Y", "Y", "F", "F", "F", "F", "F", "F", "F", "F", "F", "F", "F", "F", "Cu", "Cu", "Cu", "Cu", "Cu", "Cu", "Cu", "Au", "Au", "Au", "Au", "Au", "Au", "Au", "Cu", "Cu", "Cu", "Cu", "Cu", "Cu", "Cu", "Au", "Au", "Au", "Au", "Au", "Au", "Au", "Cu", "Cu", "Cu", "Cu", "Cu", "Cu", "Cu", "Au", "Au", "Au", "Au", "Au", "Au", "Au", "Cu", "Cu", "Cu", "Cu", "Cu", "Cu", "Cu", "Au", "Au", "Au", "Au", "Au", "Au", "Au"], "positions_angstrom": [[3.74, 1.011, 5.5], [3.74, 7.376, 5.5], [3.74, 13.74, 5.5], [2.777, 4.194, 5.5], [2.777, 10.558, 5.5], [2.777, 16.922, 5.5], [3.997, 5.563, 6.757], [3.997, 11.927, 6.757], [3.997, 18.291, 6.757], [2.52, 2.38, 6.757], [2.52, 8.745, 6.757], [2.52, 15.109, 6.757], [0.452, 3.318, 6.714], [0.452, 9.683, 6.714], [0.452, 16.047, 6.714], [1.718, 0.136, 6.714], [1.718, 6.5, 6.714], [1.718, 12.865, 6.714], [2.73, 4.236, 8.074], [2.73, 10.6, 8.074], [2.73, 16.964, 8.074], [3.788, 1.054, 8.074], [3.788, 7.418, 8.074], [3.788, 13.782, 8.074], [1.644, 2.139, 8.891], [1.644, 8.503, 8.891], [1.644, 14.868, 8.891], [0.527, 5.321, 8.892], [0.527, 11.685, 8.892], [0.527, 18.05, 8.892], [0.281, 0.831, 10.19], [0.281, 7.196, 10.19], [0.281, 13.56, 10.19], [1.89, 4.013, 10.19], [1.89, 10.378, 10.19], [1.89, 16.742, 10.19], [3.969, 3.042, 10.198], [3.969, 9.407, 10.198], [3.969, 15.771, 10.198], [2.55, 6.225, 10.198], [2.55, 12.589, 10.198], [2.55, 18.953, 10.198], [0.514, 5.308, 11.468], [0.514, 11.672, 11.468], [0.514, 18.037, 11.468], [1.66, 2.126, 11.468], [1.66, 8.49, 11.468], [1.66, 14.855, 11.468], [3.837, 1.055, 12.346], [3.837, 7.416, 12.346], [3.838, 13.783, 12.344], [2.684, 4.235, 12.347], [2.684, 10.6, 12.345], [2.684, 16.967, 12.345], [4.07, 5.528, 13.623], [4.069, 11.894, 13.62], [4.069, 18.259, 13.622], [2.453, 2.347, 13.623], [2.454, 8.71, 13.62], [2.454, 15.077, 13.619], [0.38, 3.318, 13.617], [0.379, 9.68, 13.613], [0.378, 16.049, 13.613], [1.797, 0.138, 13.616], [1.797, 6.498, 13.616], [1.798, 12.864, 13.612], [2.708, 4.22, 14.926], [2.708, 10.582, 14.923], [2.706, 16.954, 14.922], [3.819, 1.043, 14.924], [3.817, 7.399, 14.925], [3.818, 13.768, 14.921], [1.621, 2.127, 15.761], [1.617, 8.485, 15.748], [1.618, 14.856, 15.742], [0.561, 5.304, 15.756], [0.562, 11.67, 15.741], [0.559, 18.041, 15.751], [0.327, 0.804, 17.07], [0.329, 7.163, 17.067], [0.331, 13.53, 17.06], [1.856, 3.985, 17.071], [1.85, 10.344, 17.062], [1.851, 16.715, 17.063], [3.903, 3.04, 17.11], [3.905, 9.398, 17.103], [3.907, 15.777, 17.098], [2.627, 6.215, 17.106], [2.621, 12.587, 17.098], [2.623, 18.961, 17.105], [0.62, 5.334, 18.332], [0.601, 11.696, 18.297], [0.615, 18.081, 18.32], [1.56, 2.168, 18.344], [1.576, 8.507, 18.314], [1.577, 14.891, 18.303], [5.545, 18.723, 20.972], [5.54, 21.462, 20.905], [5.539, 24.207, 20.937], [5.546, 26.941, 20.978], [5.554, 29.661, 21.037], [5.555, 32.376, 21.044], [5.551, 35.091, 21.022], [7.713, 20.096, 20.947], [7.703, 22.834, 20.948], [7.706, 25.571, 20.942], [7.72, 28.299, 20.923], [7.714, 31.018, 20.912], [7.726, 33.734, 20.911], [7.707, 36.456, 20.928], [7.519, 18.74, 23.262], [7.525, 21.468, 23.273], [7.524, 24.194, 23.268], [7.518, 26.923, 23.256], [7.512, 29.651, 23.241], [7.509, 32.379, 23.237], [7.512, 35.105, 23.246], [5.353, 20.108, 23.291], [5.353, 22.83, 23.279], [5.35, 25.555, 23.301], [5.343, 28.282, 23.328], [5.335, 31.014, 23.343], [5.339, 33.744, 23.34], [5.341, 36.474, 23.321], [5.208, 18.74, 25.595], [5.208, 21.468, 25.595], [5.208, 24.195, 25.595], [5.208, 26.923, 25.595], [5.208, 29.65, 25.595], [5.208, 32.378, 25.595], [5.208, 35.106, 25.595], [7.382, 20.104, 25.595], [7.382, 22.832, 25.595], [7.382, 25.559, 25.595], [7.382, 28.287, 25.595], [7.382, 31.014, 25.595], [7.382, 33.742, 25.595], [7.382, 36.469, 25.595], [6.918, 18.74, 27.811], [6.918, 21.468, 27.811], [6.918, 24.195, 27.811], [6.918, 26.923, 27.811], [6.918, 29.65, 27.811], [6.918, 32.378, 27.811], [6.918, 35.106, 27.811], [4.745, 20.104, 27.811], [4.745, 22.832, 27.811], [4.745, 25.559, 27.811], [4.745, 28.287, 27.811], [4.745, 31.014, 27.811], [4.745, 33.742, 27.811], [4.745, 36.469, 27.811]]}, "run_times": ["search of a film's placings with PET-MAD (152 atoms): 129 s on 16 vCPUs (AMD EPYC).", "r²SCAN+rVV10 relaxation of a slab, 5 runs (56 to 152 atoms): 72 to 585 s each on 16 vCPUs (AMD EPYC, Intel Xeon).", "r²SCAN+rVV10 levels of a slab (152 atoms): 148 s on 16 vCPUs (AMD EPYC)."]}